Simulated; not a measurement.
{"formula": "CaCoB", "space_group": "P4/nmm", "property": "optical response and colour of a metal", "method": {"name": "r²SCAN+rVV10", "program": "dft", "known_error": "In our tests on 21 metals, its reflectance near 633 nm missed the measured one by 4 percentage points in the median, but by 19 to 28 in copper, TiN and AuAl₂, and in an earlier test by 38 in VN."}, "notes": ["The spectrum is that of independent particles, without local fields or spin–orbit coupling. The free electrons' damping isn't calculated, but taken as 0.1 eV. The transitions between bands are smeared by 0.1 eV, and their lifetimes, which would smooth peaks and dips, are left out.", "A reflectance is a flat surface's at normal incidence, and the colour is that of its mirror reflection in daylight. They and ε are means over polarisations. The film is free-standing and has that mean ε, and the sunlight is AM1.5G. The sphere is far smaller than the wavelength, and a value for a range is a mean over photon energy.", "Local fields would change ε most for light polarised perpendicular to its layers.", "The lowest plasmon is taken as the first energy at which ε₁ rises through zero with an ε₂ under 2, or under 5 if that zero is sharp. The strongest peak of energy loss can lie far higher. Over 8 eV ε₁ often grazes zero, so the plasmon can be many eV wide, and another zero could have counted. Its energy hasn't been tested against measurement."], "caution": "The crystal's structure or ground state is in some doubt; see the notes after the results.", "values": {"unscreened_plasma_energy_of_free_electrons_eV": 1.82, "least_unscreened_plasma_energy_over_polarisations_eV": 1.43, "polarisation_of_plasmon_and_onset": "across c", "lowest_plasmon_eV": 10.7, "interband_onset_eV": null, "reflectance_percent": {"450 nm": 30, "550 nm": 42, "633 nm": 42, "650 nm": 42}, "permittivity_at_633_nm": {"ε1": 0.4, "ε2": 9.6}, "interband_ε2": {"0.5 eV": 57, "0.75 eV": 40, "1 eV": 32, "1.25 eV": 16, "1.5 eV": 12, "2 eV": 9.7, "3 eV": 5.8, "5 eV": 3.8}, "colour_CIELAB": {"L*": 71, "a*": -5, "b*": 13, "C*": 14}, "sunlight_absorbed_by_an_opaque_piece_percent": 50, "daylight_through_a_10_nm_film_percent": 43, "width_of_hyperbolic_range_eV": 0.0, "absorption_of_a_small_sphere_in_water_um2_per_um3": {"400 to 700 nm": 28, "700 to 1350 nm": 10}, "mean_interband_ε2_from_800_to_2500_nm": 29}, "structure": {"origin_choice": 2, "cell": {"a": 3.558, "c": 8.015}, "sites": [["Ca", "2c", 0.25, 0.25, 0.291], ["Co", "2a", 0.75, 0.25, 0], ["B", "2c", 0.25, 0.25, 0.8957]], "relaxed_in": "r²SCAN+rVV10", "starting_structure": "a calculated one, made by putting other elements into a structure from the Materials Project or the Crystallography Open Database and relaxing it with the learned potential PET-OMat"}, "ground_state": {"method": "r²SCAN+rVV10", "program": "dft", "energy_above_hull_meV_per_atom": 0, "magnetic_order": "none"}, "notes_on_the_results": {"notes": ["The free electrons' plasma energy is 1.82 eV (2.0 across c and 1.4 along c). The plasmon is given for light polarised across c, where the crystal conducts best. That polarisation's ε₁ first rises through zero at 0.13 eV, but with an ε₂ of 210 that is too damped to count as a plasmon. The lowest zero that is sharp, or has little loss, is the plasmon at 10.70 eV.", "Up to 8 eV, the mean ε₂ of the transitions between bands has local peaks of 7.3 at 3.6 eV, 4.8 at 5.8 eV and 5.2 at 6.9 eV. For light polarised across c, the ε₂ of the transitions between bands is already over 1 at 0.3 eV, the lowest energy that is looked at, so no onset is given. A clear window, in which it stays under 1 just above the plasmon, is looked for only where the plasmon lies under 5 eV.", "At 633 nm, by axis, ε is 1.6 + 11i across c and −1.9 + 5.9i along c.", "Between 0.5 and 5 eV, a small sphere of it in water absorbs with its most prominent peak at 4.99 eV, where its cross-section for each volume is 83 μm² per μm³ and ε is −1.4 + 3.8i for the polarisation that absorbs most. The sphere's plasmon needs ε₁ near −3.5 and a small ε₂.", "From 3.69 eV to 5.56 eV, ε₁ is negative for one polarisation and positive for another, and that is the widest of several such stretches. But to count as hyperbolic it has to be larger in size than ε₂ in both, and no such range is 0.05 eV wide. Within that stretch it comes nearest at 4.92 eV, where ε is −1.5 + 4.1i across c and 2.9 + 4.1i along c.", "The remaining notes are on the crystal's structure and ground state.", "The ground state's bands, in r²SCAN+rVV10, touch or overlap only slightly, and that functional can close a real gap."]}, "run_times": {"this_property": ["r²SCAN+rVV10 single point with independent-particle optics (6 atoms, 576 k-points, 51 empty bands, k·p interpolation between the k-points): 4.2 min on 4 vCPUs (AMD EPYC)."]}}